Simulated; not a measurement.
{"formula": "C17H20ClN", "space_group": "P2_1", "property": "refractive index and optical absorption", "method": {"name": "r²SCAN+rVV10 by independent particles, moved to HSE06's gap, without excitons, local fields, phonons or spin–orbit coupling", "program": "dft", "known_error": "In our tests on three crystals of molecules or rare-gas atoms the refractive index was 6 to 9% too high, partly because their relaxed cells are denser than the measured ones."}, "notes": ["Local fields, which are strong in a molecule or a molecular ion, would lower the index most along its bonds, and can halve the birefringence.", "The onsets rest on HSE06's gap, which is too narrow in such crystals, and leave out excitons, which lower a real edge and so take back much of that error, or reverse it. In our two tests, that gap lay 0.3 and 0.4 eV above the measured edge of absorption.", "Coordinates of k are in the reciprocal axes of the conventional cell.", "The remaining notes are on the crystal's structure and ground state.", "In a crystal of molecules, the gap in r²SCAN+rVV10 was typically 35 to 45% narrower than by G₀W₀ in our tests."], "structure": {"cell": {"a": 9.469, "b": 7.043, "c": 11.817, "beta": 111.99}, "sites": [["C", "2a", 0.0073, 0.0072, 0.3172], ["C", "2a", 0.0466, 0.6921, 0.4047], ["C", "2a", 0.0704, 0.1899, 0.29], ["C", "2a", 0.0911, 0.1016, 0.0984], ["C", "2a", 0.104, 0.8558, 0.3722], ["C", "2a", 0.1084, 0.1767, 0.618], ["C", "2a", 0.1475, 0.4898, 0.7066], ["C", "2a", 0.1948, 1, 0.0481], ["C", "2a", 0.2055, 0.3258, 0.6744], ["C", "2a", 0.2109, 0.057, 0.9408], ["C", "2a", 0.2702, 0.3237, 0.2345], ["C", "2a", 0.2762, 0.8419, 0.1105], ["C", "2a", 0.3076, 0.9581, 0.897], ["C", "2a", 0.3726, 0.7438, 0.0672], ["C", "2a", 0.3895, 0.8026, 0.9605], ["C", "2a", 0.4108, 0.312, 0.352], ["C", "2a", 0.4839, 0.6508, 0.6469], ["H", "2a", 0.0002, 0.005, 0.0981], ["H", "2a", 0.0236, 0.7874, 0.7597], ["H", "2a", 0.0348, 0.2224, 0.0397], ["H", "2a", 0.1222, 0.5762, 0.4494], ["H", "2a", 0.1357, 0.2589, 0.3771], ["H", "2a", 0.1526, 0.0487, 0.5924], ["H", "2a", 0.1479, 0.1789, 0.8904], ["H", "2a", 0.2096, 0.4586, 0.2305], ["H", "2a", 0.2249, 0.8692, 0.3908], ["H", "2a", 0.2227, 0.6065, 0.7507], ["H", "2a", 0.2639, 0.7974, 0.1942], ["H", "2a", 0.3077, 0.3224, 0.1574], ["H", "2a", 0.3268, 0.3142, 0.695], ["H", "2a", 0.3189, 0.0039, 0.8132], ["H", "2a", 0.3793, 0.3061, 0.4318], ["H", "2a", 0.3827, 0.6504, 0.5632], ["H", "2a", 0.4352, 0.6219, 0.1168], ["H", "2a", 0.4667, 0.7263, 0.9282], ["H", "2a", 0.4492, 0.6615, 0.725], ["H", "2a", 0.4552, 0.0169, 0.3462], ["N", "2a", 0.1728, 0.16, 0.2252], ["Cl", "2a", 0.5137, 0.5362, 0.3694]], "relaxed_in": "r²SCAN+rVV10", "starting_structure": "a measured one from the Crystallography Open Database"}, "values": {"refractive_index_at_long_wavelengths": 1.7, "electronic_permittivity": 2.88, "refractive_index_at_589_nm": 1.73, "refractive_index_at_589_nm_by_polarisation": {"at 36° from c": 1.66, "along b": 1.76, "at 14° from a": 1.77}, "birefringence_at_long_wavelengths": 0.099, "birefringence_at_589_nm": 0.11, "abbe_number": 31, "onset_of_direct_absorption_at_1_per_μm_eV": 4.83, "onset_above_band_gap_eV": 0.05, "onset_of_direct_absorption_at_10_per_μm_eV": 5.56, "direct_absorption_at_589_nm_per_μm": 0, "efficiency_of_an_ideal_solar_cell_0.5_μm_thick_by_direct_absorption_percent": 0.0}, "ground_state": {"method": "r²SCAN+rVV10", "program": "dft", "energy_above_hull_meV_per_atom": 172, "magnetic_order": "none"}, "notes_on_the_results": {"notes": ["Every transition is moved up by 1.02 eV, which makes the least direct gap 4.79 eV, as in HSE06. That is also its band gap, to within 0.02 eV.", "The transition across r²SCAN+rVV10's least direct gap, at a point near k = (0.5, 0.25, 0), is weak: its Kane energy 2|p|²/m is 0.02 eV, as a mean over polarisations. That is summed over the 2 transitions within about 0.03 eV of the lowest. The first transition at that point whose mean Kane energy is 1 eV or more lies 1.28 eV higher.", "The polarisations' onsets lie close together: their spread, from where one reaches 1 per μm to where all do, is 0.02 eV.", "Up to 12 eV, the mean ε₂, smoothed by 0.1 eV, has a peak of 5.8 at 6.3 eV.", "The remaining notes are on the crystal's structure and ground state.", "Its volume ends 5% smaller than in the measured structure from which it began. The calculation leaves out thermal and zero-point expansion."]}, "run_times": {"this_property": ["HSE06 single point with band energies (78 atoms, 8 k-points, bands at 5 k-points): 94 s on 32 vCPUs (Intel Xeon).", "r²SCAN+rVV10 single point with independent-particle optics (78 atoms, 24 k-points, 282 bands, k·p interpolation between the k-points): 49 s on 16 vCPUs (AMD EPYC).", "r²SCAN+rVV10 single point with independent-particle optics (78 atoms, 24 k-points, 1 k-point for the optics, 115 empty bands): 39 s on 16 vCPUs (AMD EPYC).", "Together these used 74 vCPU-minutes."]}}